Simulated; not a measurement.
{"formula": "Ca2CuTeO6", "space_group": "P2_1/c", "property": "relaxed structure and formation energy", "method": {"name": "r²SCAN+U (U = 3 eV on Cu)", "program": "dft", "known_error": "On oxides, oxysalts and halides of mono- and divalent Cu in our tests, each left out of the fit of its elements' energies, it missed measured formation enthalpies by 0.02 eV per atom on average. Its competing phases and elements may have used any of our builds. Put on one zero, their energies agreed within 0.13 meV per atom in nine of ten, but about one magnetic run in fifty ended in another state."}, "notes": ["A learned potential took the relaxation's first steps, and DFT finished it. No distortion of lower symmetry was looked for, except any that an order of spins or orbitals brings, so the crystal may be unstable against one.", "The values with spin–orbit coupling rest on a further run, with no atom moved and the spins started along c. All the others leave it out.", "The hull is built from a list of measured and predicted phases of these elements, in the same method. Most of those were relaxed by a learned potential and then loosely by DFT, which in a few left the potential's cell as it was.", "The energies of the metals with a U, and of O₂, F₂ and Cl₂, each have a shift that is fitted to measured formation enthalpies.", "A label such as O1 counts that element's sites, in the structure's order.", "The formation energy is relative to fcc Ca, Cu's fitted energy, trigonal Te and O₂'s fitted energy.", "Our list of phases has no other structure of this formula, so none was compared.", "In our tests on ten oxides and oxychlorides of divalent Cu, the gap in r²SCAN with a U missed measured ones by 0.4 eV on average, and was from 1.0 too narrow to 0.4 too wide.", "r²SCAN+U can choose the wrong magnetic order, or give one to a crystal that really has none."], "caution": "Some of these results are doubtful; see the notes after them.", "values": {"formation_energy_eV_per_atom": -2.121, "energy_above_hull_meV_per_atom": 20, "band_gap_eV": 1.7, "gap_is_direct": false, "least_direct_gap_eV": 1.72, "density_g_per_cm3": 5.19, "volume_Å3_per_atom": 11.76, "magnetic_order": "antiferromagnetic", "kind_of_order_is_decided_in_this_method": true, "net_moment_μB_per_formula_unit": 0.0, "formation_energy_with_spin_orbit_eV_per_atom": -2.114, "band_gap_with_spin_orbit_eV": 1.69, "dimensions_of_bonding": 3, "is_polar": false, "nearest_neighbours_Å": {"Te–O": 1.92, "Cu–O": 1.94, "Ca–O": 2.34}, "neighbours": {"Ca": "8 O at 2.34 to 2.63 Å [1 more O at 3.28 Å]", "Cu": "6 O (2 at 1.94 and 4 at 2.20 Å, the nearest two 180° apart) [CuO₆ octahedron, uneven bonds, angles 85 to 95°]", "Te": "6 O (4 at 1.92 and 2 at 1.95 Å) [TeO₆ octahedron]", "O1": "1 Cu at 1.94 Å, 1 Te at 1.95 Å (Cu–O–Te 147°) and 2 Ca at 2.35 and 2.40 Å", "O2": "1 Te at 1.92 Å, 1 Cu at 2.20 Å and 3 Ca (1 at 2.34 and 2 at 2.62 Å)", "O3": "1 Te at 1.92 Å, 1 Cu at 2.20 Å and 3 Ca (1 at 2.37, 1 at 2.61 and 1 at 2.63 Å)"}, "shortest_distances_of_other_pairs_Å": {"Ca–Cu": 3.14, "Ca–Ca": 3.78}, "lowest_mixture_of_other_formulas": [{"formula": "Ca5Te3O14", "space_group": "Cmce", "share_of_atoms": 0.55, "formation_energy_eV_per_atom": -2.365, "structure_is_from": "the Materials Project"}, {"formula": "Ca3TeO6", "space_group": "P2_1/c", "share_of_atoms": 0.25, "formation_energy_eV_per_atom": -2.706, "structure_is_from": "the Materials Project"}, {"formula": "CuO", "space_group": "C2/c", "share_of_atoms": 0.2, "formation_energy_eV_per_atom": -0.813, "structure_is_from": "the Materials Project"}], "energy_above_that_mixture_meV_per_atom": 20}, "structure": {"cell": {"a": 5.521, "b": 5.715, "c": 9.267, "beta": 126.46}, "sites": [["Ca", "4e", 0.2587, 0.0579, 0.7498], ["Cu", "2a", 0, 0, 0], ["Te", "2d", 0.5, 0, 0.5], ["O", "4e", 0.1548, 0.0344, 0.2496], ["O", "4e", 0.2599, 0.6818, 0.0457], ["O", "4e", 0.3713, 0.2182, 0.0498]], "relaxed_in": "r²SCAN+U (U = 3 eV on Cu)", "before_relaxation": {"source": "a calculated one from the Alexandria database", "space_group": "P2_1/c", "cell": {"a": 5.583, "b": 5.795, "c": 9.379, "beta": 126.44}, "sites": [["Ca", "4e", 0.259, 0.059, 0.7495], ["Cu", "2a", 0, 0, 0], ["Te", "2d", 0.5, 0, 0.5], ["O", "4e", 0.1508, 0.0378, 0.2491], ["O", "4e", 0.2591, 0.6815, 0.0464], ["O", "4e", 0.3716, 0.2168, 0.051]]}}, "notes_on_the_results": {"notes": ["Through its 8 O, Ca shares faces with 1 Cu and 1 Te, edges with 4 Ca, 2 Cu and 2 Te, and corners with 6 Ca, 1 Cu and 1 Te. Through its 6 O, Cu shares faces with 2 Ca, edges with 4 Ca, and corners with 2 Ca and 6 Te. Through its 6 O, Te shares faces with 2 Ca, edges with 4 Ca, and corners with 2 Ca and 6 Cu.", "Occupations of the d shells' natural orbitals, out of 1 for each spin, with U = 3 eV on Cu: Cu, majority 1.00 × 3, 0.99, 0.98 and minority 1.00 × 3, 0.99, 0.28.", "The electrons with a U may settle in several states, and this is the lowest that a search found in this cell.", "The band gap is indirect, from Γ to the zone-boundary point k = (0, 0, 0.5). The least direct gap lies at the zone-boundary point k = (0, 0, 0.5). Here k is in the reciprocal axes of the conventional cell."]}, "run_times": {"relaxation_and_ground_state": ["The learned potential PET-MAD, first guess at the structure, which DFT may not use (20 atoms): 22 s on 4 vCPUs (AMD EPYC).", "r²SCAN+U single point, 9 runs (20 atoms): from 11 s (36 k-points, light settings) to 21 s (48 k-points, spin-polarised, light settings) on 4 vCPUs (AMD EPYC), summing to 2.6 min.", "r²SCAN+U single point, 11 runs (spin-polarised): from 7 s (20 atoms, 36 k-points, light settings) to 25 s (20 atoms, 160 k-points) on 16 vCPUs (AMD EPYC), summing to 2.9 min.", "r²SCAN+U search for the lowest filling of the orbitals, 2 runs (20 atoms, 12 k-points, spin-polarised, light settings): 24 to 36 s each on 4 vCPUs (AMD EPYC).", "r²SCAN+U relaxation (20 atoms, 36 k-points, spin-polarised, 6 steps): 20 s on 16 vCPUs (AMD EPYC).", "r²SCAN+U single point with band energies, 4 runs (20 atoms, spin-polarised): from 11 s (36 k-points, bands at 15 k-points) to 39 s (160 k-points, bands at 158 k-points) on 16 vCPUs (AMD EPYC), summing to 2.0 min.", "r²SCAN+U+SOC single point with band energies (20 atoms, 36 k-points, bands at 15 k-points): 28 s on 16 vCPUs (AMD EPYC).", "Together these used 1.8 vCPU-hours."]}}